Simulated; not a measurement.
{"step": "Hf(HF)NF* → HfNF* + HF*", "face": "HfN(100)", "about": "Part of a network of reactions for the thermal atomic layer deposition of HfN on itself. The slab was cut from the crystal at rev-vdW-DF2's lattice (a = 4.529 Å), and is 6.9 Å thick, with its lowest 50% of atoms held and Hf and N outermost. In rev-vdW-DF2 it had the lowest surface energy of 6 endings with the film's own formula, of 6 low-index faces that aren't polar, each in its smallest cell. In rev-vdW-DF2's tests of this slab with Cl, CO and an adatom, a finer k-mesh than the energies' moved an energy of adsorption by up to 0.02 eV (1.1%), a wider cell (where the site was the same) by 0.01 eV (0.6%), and more held layers by 0.07 eV (3.0%), where the percentages are of those energies' mean size. Its low work function can bring the program's warning of density in the vacuum, but 7.5 Å more vacuum moved the energies of NH₃, NH₂ and Br by at most 0.001 eV (0.1% of their binding). Vibrations are taken on a rigid slab, so by the reduced mass the stretch of a bond to one of its N, other than H's, can be a quarter or more too low.", "method": "Plane-wave PAW DFT in our DFT code. rev-vdW-DF2 made the structures and vibrations, from starts that learned potentials proposed, and r²SCAN+rVV10, optB88-vdW and RPBE are single points on those structures. optB88-vdW is close kin to rev-vdW-DF2, so their agreement shows little, and RPBE has no dispersion, so it binds large fragments too weakly. A star marks what is adsorbed. Each fragment is alone in its cell on a clean face, where a film that grows is crowded and rough. Energies are electronic, with no zero-point energy unless they say so. The slab is Hf40N40, with its lowest 40 atoms held, in a cell of 1.03 nm² by 25 Å, with a dipole correction. Its k-mesh is 2×2 shifted for structures and 3×3 for energies, which are extrapolated from a Gaussian smearing of 0.2 eV. Each energy had a search for lower electronic states. rev-vdW-DF2's also tested for a magnet, and the other methods have spin only where it found one. Wavenumbers are with the slab held still, so by the reduced mass the stretch of a bond to one of its atoms is too low, by up to about half where that atom is much the lighter. Reactants and products are each at their lowest found, and apart, from runs that aren't among those timed here. Atoms count as bonded within 1.22 times the sum of their covalent radii plus 0.1 Å, and hollows of different stacking aren't told apart.", "search": "The learned potential PET-MAD began 18 scans and 40 guesses with the bonds half made, and refined the lowest, which it also tried at 24 other places. Another learned potential climbed from 32 copies of the lowest tops. DFT tried 3 of the lowest paths, and a lower one may exist. Moves between sites and conformers are taken to be faster than the step. One calculator jumped between all these structures, which is the likely cause of any warning on its trajectory's energy.", "known_errors": ["Against 15 barriers of small molecules on Ru, Rh, Ir and NiAl, derived from measurements (three are those of functionals that match molecular beams, one of them RPBE), the mean absolute error was 0.41 eV (46% of the mean size) in rev-vdW-DF2, 0.50 (55%) in r²SCAN+rVV10, 0.35 (39%) in optB88-vdW and 0.16 (18%) in RPBE. On average rev-vdW-DF2 put the 7 from the gas 0.56 eV (77%) too low, the 5 splittings on the surface 0.29 eV (31%) too low and the 3 recombinations 0.28 eV (22%) too high. In rev-vdW-DF2, 29 differences between them of over 0.2 eV (0.87 on average) were 58% off, and 86% had the right sign. So rev-vdW-DF2 missed our pass mark (0.2 eV and 25%, with differences under 50% off and 85% right in sign). RPBE met it. Trends between faces are barely tested. No measured case had a halogen, a precursor or a large ligand, or was on Mo or a silicide.", "In all 26 whole reactions that were checked against tabulated enthalpies (of metal halides, carbonyls and RuO₄), all four methods put the way from the gaseous precursor to the film too far uphill, by a mean 1.6 to 1.9 eV a molecule (47% to 57% of the mean size). Their spread doesn't show this error, and how it's shared among the steps is unknown.", "A random 162 steps were searched again on PET-MAD alone, about three times as hard and from another seed. In rev-vdW-DF2 its top was over 0.1 eV lower (about 14% of a typical barrier) in 24, and that much higher in 11. Only 10 of the lower ones were converged saddles that lead to the products, and those were at most 0.5 eV lower.", "As a test of the program alone, VASP made r²SCAN+rVV10 single points on the same structures for 1099 steps of smaller fragments without spin. Its barriers differed from our DFT code's by a mean 0.004 eV (0.6% of their mean size), and by at most 0.03."], "outcome": "The top is a saddle that was converged on DFT's forces, with a negative curvature along its mode. DFT relaxations from its two sides gave the structures before and after it. Those could stop at 0.05 eV/Å, so either may be a shelf and no true minimum.", "top_above_the_reactants_eV": {"rev-vdW-DF2": 0.36, "r²SCAN+rVV10": 0.43, "optB88-vdW": 0.35, "RPBE": 0.26, "range": "0.17 eV, 49% of their mean size (0.08 eV without RPBE)"}, "rates": {"about": "By transition-state theory, at kT/h over the highest in free energy of the top and the two sides, with no tunnelling, diffusion or count of equivalent paths. Where two fragments meet, a constant is per site, and is to be multiplied by both coverages. The adsorbate's atoms vibrate harmonically on a rigid slab, with imaginary modes and those under 50 cm⁻¹ raised to that, which understates the entropy of what is loosely bound.", "°C": [200, 300, 400], "forward": {"rev-vdW-DF2_zero_point_change_to_the_top_eV": 0.0, "rev-vdW-DF2_prefactor_over_the_top_at_300_°C_per_s": "6.2e+12", "log10_rate_constant_per_s": {"rev-vdW-DF2": [8.9, 9.6, 10.1], "r²SCAN+rVV10": [8.1, 9.0, 9.6], "optB88-vdW": [9.0, 9.7, 10.2], "RPBE": [9.9, 10.5, 10.9], "range": [1.8, 1.5, 1.3], "range_without_RPBE": [0.9, 0.7, 0.6]}}}, "in_rev-vdW-DF2": {"apart": {"Hf(HF)NF*": "Hf to 4 Hf and 1 N; F to 1 Hf; N to 1 Hf", "HfNF*": "Hf to 4 Hf and 1 N; F to 1 Hf; N to 1 Hf"}, "along_the_path": {"before": {"eV_against_the_top_on_the_structures_mesh": -0.36, "parting_Hf1–F2_Å": 2.29, "bonded": "Hf to 4 Hf and 1 N; F to 1 Hf; N to 1 Hf"}, "top": {"eV_against_the_top_on_the_structures_mesh": 0.0, "parting_Hf1–F2_Å": 3.28, "bonded": "Hf to 4 Hf and 1 N; F to 1 Hf; N to 1 Hf"}, "after": {"eV_against_the_top_on_the_structures_mesh": -0.61, "parting_Hf1–F2_Å": 4.54, "bonded": "Hf to 4 Hf and 1 N; F to 1 Hf (×2); N to 1 Hf"}}, "at_the_top": {"bonds_to_the_slab_Å": {"Hf1–N(s)": [2.1], "Hf1–Hf(s)": [2.99, 3.17, 3.21, 3.22], "F4–Hf(s)": [2.18], "N5–Hf(s)": [1.95]}, "own_bonds_Å": {"F2–H3": 0.95, "Hf1–F4": 2.28, "Hf1–N5": 1.91}, "bader_charge_e": -0.96, "bader_charges_e": {"Hf1": 1.37, "F2": -0.77, "H3": 0.71, "F4": -0.81, "N5": -1.46}, "work_function_eV": {"clean": 2.87, "with_it": 4.0}, "d_band_centre_of_the_bonded_atoms_when_clean_eV": 1.44, "largest_move_of_a_slab_atom_Å": 0.38, "wavenumbers_cm-1": "63i 34 57 89 103 153 168 208 289 329 608 643 738 764 3453", "structure_Å": "Hf1 0.00 0.00 2.10; F2 2.68 1.00 3.71; H3 2.20 1.57 3.11; F4 1.00 2.05 2.12; N5 -0.88 -1.69 2.13; Hf(s) 1.04 2.15 -0.06; Hf(s) 2.08 -1.02 -0.06; Hf(s) -2.12 1.09 -0.05; Hf(s) -1.07 -2.07 0.23; N(s) -0.01 0.06 0.00"}}, "notes": ["HF* has no energy, as it relaxed to F* + H*."], "doubts": ["Some of these results are doubtful; see the notes after them."], "notes_on_the_results": {"doubts": ["No minimum was found for HF on this face, so the barrier leaves out the products. With HF as a gas they lie 0.68 eV above the reactants in rev-vdW-DF2, and 0.32 eV above this top, so freeing it takes at least that much more."]}, "run_times": ["a search for a fragment's poses with the learned potential PET-MAD (85 atoms): 485 s on 16 vCPUs (Intel Xeon).", "a search for a step's saddles with the learned potential PET-MAD (85 atoms): 847 s on 16 vCPUs (AMD EPYC).", "rev-vdW-DF2 search for a saddle and its ends in our DFT code, with the learned potential PET-MAD choosing the steps, 2 runs (85 atoms): 798 to 1,020 s each on 16 vCPUs (AMD EPYC).", "rev-vdW-DF2 relaxation of a slab in our DFT code (80 atoms): 41 s on 16 vCPUs (AMD EPYC).", "rev-vdW-DF2 single point on a slab in our DFT code, with a search for lower electronic states, 3 runs (80 to 85 atoms): 50 to 641 s each on 16 vCPUs (AMD EPYC, Intel Xeon).", "r²SCAN+rVV10 single point on a slab in our DFT code, with a search for lower electronic states, 2 runs (80 to 85 atoms): 185 to 742 s each on 16 vCPUs (AMD EPYC, Intel Xeon).", "optB88-vdW single point on a slab in our DFT code, with a search for lower electronic states, 2 runs (80 to 85 atoms): 68 to 120 s each on 16 vCPUs (AMD EPYC, Intel Xeon).", "RPBE single point on a slab in our DFT code, with a search for lower electronic states, 2 runs (80 to 85 atoms): 60 to 87 s each on 16 vCPUs (AMD EPYC).", "searches for saddles and their ends with a learned potential, and not DFT (85 atoms): 25 s on one shared H100.", "rev-vdW-DF2 force constants of an adsorbate by finite differences in our DFT code (85 atoms): 461 s on 16 vCPUs (AMD EPYC)."]}